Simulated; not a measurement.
{"formula": "TiTaRh6", "space_group": "P4/mmm", "property": "optical response and colour of a metal", "method": {"name": "r²SCAN", "program": "dft", "known_error": "In our tests on 21 metals, its reflectance near 633 nm missed the measured one by 4 percentage points in the median, but by 19 to 28 in copper, TiN and AuAl₂, and in an earlier test by 38 in VN."}, "notes": ["The spectrum is that of independent particles, without local fields or spin–orbit coupling. The free electrons' damping isn't calculated, but taken as 0.1 eV. The transitions between bands are smeared by 0.1 eV, and their lifetimes, which would smooth peaks and dips, are left out.", "A reflectance is a flat surface's at normal incidence, and the colour is that of its mirror reflection in daylight. They and ε are means over polarisations. The film is free-standing and has that mean ε, and the sunlight is AM1.5G. The sphere is far smaller than the wavelength, and a value for a range is a mean over photon energy. The dip is the lowest clear local minimum from 390 to 750 nm, and its place is only rough.", "The lowest plasmon is taken as the first energy at which ε₁ rises through zero with an ε₂ under 2, or under 5 if that zero is sharp. The strongest peak of energy loss can lie far higher. Over 8 eV ε₁ often grazes zero, so the plasmon can be many eV wide, and another zero could have counted. Its energy hasn't been tested against measurement."], "values": {"unscreened_plasma_energy_of_free_electrons_eV": 5.87, "polarisation_of_plasmon_and_onset": "none, as they are those of the mean ε", "lowest_plasmon_eV": 9.83, "interband_onset_eV": null, "reflectance_percent": {"450 nm": 63, "550 nm": 61, "633 nm": 65, "650 nm": 64}, "permittivity_at_633_nm": {"ε1": 7.9, "ε2": 48}, "dip_in_reflectance": {"wavelength_nm": 740, "reflectance_percent": 57}, "interband_ε2": {"0.5 eV": 21, "0.75 eV": 28, "1 eV": 47, "1.25 eV": 39, "1.5 eV": 37, "2 eV": 46, "3 eV": 41, "5 eV": 8.2}, "colour_CIELAB": {"L*": 83, "a*": 3, "b*": -1, "C*": 3}, "sunlight_absorbed_by_an_opaque_piece_percent": 36, "daylight_through_a_10_nm_film_percent": 10, "width_of_hyperbolic_range_eV": 0.0, "absorption_of_a_small_sphere_in_water_um2_per_um3": {"400 to 700 nm": 6.5, "700 to 1350 nm": 3.3}, "mean_interband_ε2_from_800_to_2500_nm": 36}, "structure": {"cell": {"a": 5.434, "c": 3.843}, "sites": [["Ti", "1a", 0, 0, 0], ["Ta", "1c", 0.5, 0.5, 0], ["Rh", "2f", 0, 0.5, 0], ["Rh", "4k", 0.249, 0.249, 0.5]], "relaxed_in": "r²SCAN", "starting_structure": "a calculated one from the Alexandria database"}, "ground_state": {"method": "r²SCAN", "program": "dft", "energy_above_hull_meV_per_atom": 0, "magnetic_order": "none"}, "notes_on_the_results": {"notes": ["The free electrons' plasma energy is 5.87 eV (5.9 across c and 5.8 along c). The mean ε₁ first rises through zero at 0.77 eV, but with an ε₂ of 37 that is too damped to count as a plasmon. The lowest zero that is sharp, or has little loss, is the plasmon at 9.83 eV.", "Up to 8 eV, the mean ε₂ of the transitions between bands has local peaks of 48 at 1.1 eV, 48 at 2.0 eV and 42 at 2.9 eV. It is already over 1 at 0.3 eV, the lowest energy that is looked at, so no onset is given. A clear window, in which it stays under 1 just above the plasmon, is looked for only where the plasmon lies under 5 eV.", "Between 0.5 and 5 eV, a small sphere of it in water absorbs with its most prominent peak at 1.64 eV, where its cross-section for each volume is 4.5 μm² per μm³ and ε is 11 + 33i. By 5 eV that cross-section has risen further, to 46. The sphere's plasmon needs ε₁ near −3.5 and a small ε₂.", "From 2.05 eV to 2.16 eV, ε₁ is negative for one polarisation and positive for another. But to count as hyperbolic it has to be larger in size than ε₂ in both, and no such range is 0.05 eV wide. Within that stretch it comes nearest at 2.08 eV, where ε is 0.82 + 42i across c and −0.89 + 41i along c."]}, "run_times": {"this_property": ["r²SCAN single point with independent-particle optics (8 atoms, 504 k-points, 252-point k-mesh for the optics, 142 bands, k·p interpolation between the k-points): 2.0 min on 4 vCPUs (AMD EPYC)."]}}